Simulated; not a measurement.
{"step": "RuO(dmbd)* → Ru(dmbd)* + O*", "abbreviations": {"dmbd": "2,3-dimethylbutadiene, C6H10"}, "face": "Ru(0001)", "about": "Part of a network of reactions for the thermal atomic layer deposition of Ru on itself. The slab was cut from the crystal at rev-vdW-DF2's lattice (a = 2.711, c = 4.276 Å), and is 6.4 Å thick, with its lowest 50% of atoms held. In rev-vdW-DF2's tests of this slab with Cl, CO and an adatom, a finer k-mesh than the energies' moved an energy of adsorption by up to 0.01 eV (0.5%), a wider cell (where the site was the same) by 0.01 eV (0.6%), and more held layers by 0.07 eV (3.3%), where the percentages are of those energies' mean size.", "method": "Plane-wave PAW DFT in our DFT code. rev-vdW-DF2 made the structures and vibrations, from starts that learned potentials proposed, and r²SCAN+rVV10, optB88-vdW and RPBE are single points on those structures. optB88-vdW is close kin to rev-vdW-DF2, so their agreement shows little, and RPBE has no dispersion, so it binds large fragments too weakly. A star marks what is adsorbed. Each fragment is alone in its cell on a clean face, where a film that grows is crowded and rough. Energies are electronic, with no zero-point energy unless they say so. The slab is Ru64, with its lowest 32 atoms held, in a cell of 1.02 nm² by 25 Å, with a dipole correction. Its k-mesh is 2×2 shifted for structures and 3×3 shifted for energies, which are extrapolated from a Gaussian smearing of 0.2 eV. Each energy had a search for lower electronic states. rev-vdW-DF2's also tested for a magnet, and the other methods have spin only where it found one. Wavenumbers are with the slab held still, so by the reduced mass the stretch of a bond to one of its atoms is too low, by up to about half where that atom is much the lighter. Reactants and products are each at their lowest found, and apart, from runs that aren't among those timed here. Atoms count as bonded within 1.22 times the sum of their covalent radii plus 0.1 Å, and hollows of different stacking aren't told apart.", "search": "The learned potential PET-MAD began 18 scans and 40 guesses with the bonds half made, and refined the lowest, which it also tried at 24 other places. Another learned potential climbed from 32 copies of the lowest tops. DFT tried 2 of the lowest paths, and a lower one may exist. Moves between sites and conformers are taken to be faster than the step. One calculator jumped between all these structures, which is the likely cause of any warning on its trajectory's energy.", "known_errors": ["Against 15 barriers of small molecules on Ru, Rh, Ir and NiAl, derived from measurements (three are those of functionals that match molecular beams, one of them RPBE), the mean absolute error was 0.41 eV (46% of the mean size) in rev-vdW-DF2, 0.50 (55%) in r²SCAN+rVV10, 0.35 (39%) in optB88-vdW and 0.16 (18%) in RPBE. On average rev-vdW-DF2 put the 7 from the gas 0.56 eV (77%) too low, the 5 splittings on the surface 0.29 eV (31%) too low and the 3 recombinations 0.28 eV (22%) too high. In rev-vdW-DF2, 29 differences between them of over 0.2 eV (0.87 on average) were 58% off, and 86% had the right sign. So rev-vdW-DF2 missed our pass mark (0.2 eV and 25%, with differences under 50% off and 85% right in sign). RPBE met it. Trends between faces are barely tested. No measured case had a halogen, a precursor or a large ligand, or was on Mo or a silicide.", "In all 26 whole reactions that were checked against tabulated enthalpies (of metal halides, carbonyls and RuO₄), all four methods put the way from the gaseous precursor to the film too far uphill, by a mean 1.6 to 1.9 eV a molecule (47% to 57% of the mean size). Their spread doesn't show this error, and how it's shared among the steps is unknown.", "A random 162 steps were searched again on PET-MAD alone, about three times as hard and from another seed. In rev-vdW-DF2 its top was over 0.1 eV lower (about 14% of a typical barrier) in 24, and that much higher in 11. Only 10 of the lower ones were converged saddles that lead to the products, and those were at most 0.5 eV lower.", "As a test of the program alone, VASP made r²SCAN+rVV10 single points on the same structures for 1099 steps of smaller fragments without spin. Its barriers differed from our DFT code's by a mean 0.004 eV (0.6% of their mean size), and by at most 0.03."], "outcome": "The top is a saddle that was converged on DFT's forces, with a negative curvature along its mode. DFT relaxations from its two sides gave the structures before and after it. Those could stop at 0.05 eV/Å, so either may be a shelf and no true minimum.", "top_above_the_reactants_eV": {"rev-vdW-DF2": 0.1, "r²SCAN+rVV10": 0.14, "optB88-vdW": 0.1, "RPBE": 0.02, "range": "0.12 eV, of values near zero (0.04 eV without RPBE)"}, "reaction_energy_eV": {"rev-vdW-DF2": -0.6, "r²SCAN+rVV10": -0.63, "optB88-vdW": -0.59, "RPBE": -0.73, "range": "0.14 eV, 22% of their mean size (0.04 eV without RPBE)", "signs": "agree"}, "rates": {"about": "By transition-state theory, at kT/h over the highest in free energy of the top and the two sides, with no tunnelling, diffusion or count of equivalent paths. Where two fragments meet, a constant is per site, and is to be multiplied by both coverages. The adsorbate's atoms vibrate harmonically on a rigid slab, with imaginary modes and those under 50 cm⁻¹ raised to that, which understates the entropy of what is loosely bound.", "°C": [200, 300, 400], "forward": {"rev-vdW-DF2_zero_point_change_to_the_top_eV": 0.0, "rev-vdW-DF2_prefactor_over_the_top_at_300_°C_per_s": "1.9e+12", "log10_rate_constant_per_s": {"rev-vdW-DF2": [11.1, 11.3, 11.5], "r²SCAN+rVV10": [10.8, 11.1, 11.2], "optB88-vdW": [11.2, 11.4, 11.5], "RPBE": [12.0, 12.1, 12.1], "range": [1.2, 1.0, 0.9], "range_without_RPBE": [0.4, 0.3, 0.3]}}, "backward": {"rev-vdW-DF2_zero_point_change_to_the_top_eV": -0.02, "rev-vdW-DF2_prefactor_over_the_top_at_300_°C_per_s": "1.6e+12", "log10_rate_constant_per_s": {"rev-vdW-DF2": [4.9, 6.2, 7.1], "r²SCAN+rVV10": [4.3, 5.7, 6.6], "optB88-vdW": [5.1, 6.4, 7.3], "RPBE": [4.4, 5.8, 6.8], "range": [0.8, 0.7, 0.7], "range_without_RPBE": [0.8, 0.7, 0.7]}}}, "in_rev-vdW-DF2": {"apart": {"RuO(dmbd)*": "Ru to 3 Ru; O to 3 Ru", "Ru(dmbd)*": "Ru to 3 Ru", "O*": "O to 3 Ru"}, "along_the_path": {"before": {"eV_against_the_top_on_the_structures_mesh": -0.11, "parting_Ru1–O18_Å": 2.08, "bonded": "Ru to 3 Ru; O to 3 Ru"}, "top": {"eV_against_the_top_on_the_structures_mesh": 0.0, "parting_Ru1–O18_Å": 2.54, "bonded": "Ru to 3 Ru; O to 3 Ru"}, "after": {"eV_against_the_top_on_the_structures_mesh": -0.4, "parting_Ru1–O18_Å": 3.28, "bonded": "Ru to 3 Ru; O to 3 Ru"}}, "at_the_top": {"bonds_to_the_slab_Å": {"Ru1–Ru(s)": [2.51, 2.58, 2.69], "O18–Ru(s)": [2.01, 2.02, 2.08]}, "own_bonds_Å": {"Ru1–C2": 2.15, "Ru1–C5": 2.19, "C2–C5": 1.43, "C5–C6": 1.5, "Ru1–C10": 2.22, "C5–C10": 1.44, "Ru1–C11": 2.14, "C10–C11": 1.44, "C10–C14": 1.5}, "bader_charge_e": -0.61, "bader_charges_e": {"Ru1": 0.42, "C2": -0.15, "C5": -0.07, "C6": 0.03, "C10": -0.06, "C11": -0.14, "C14": 0.02, "O18": -0.9}, "work_function_eV": {"clean": 5.3, "with_it": 4.3}, "d_band_centre_of_the_bonded_atoms_when_clean_eV": -1.46, "largest_move_of_a_slab_atom_Å": 0.11, "wavenumbers_cm-1": "25i 38 43 84 93 138 143 153 186 205 241 311 358 362 363 415 432 447 466 491 566 692 716 735 874 887 927 963 973 982 993 1007 1165 1254 1321 1351 1359 1388 1406 1415 1437 1443 1450 1454 2908 2928 2965 2986 2990 2995 3017 3024 3066 3098", "structure_Å": "Ru1 0.00 0.00 2.06; C2 -0.57 -0.59 4.04; H3 -1.18 -1.50 4.11; H4 -1.01 0.29 4.50; C5 0.85 -0.76 3.93; C6 1.49 -2.11 4.05; H7 0.73 -2.90 3.96; H8 2.26 -2.29 3.29; H9 1.97 -2.21 5.04; C10 1.61 0.40 3.54; C11 0.86 1.58 3.21; H12 0.04 1.93 3.84; H13 1.42 2.40 2.75; C14 3.10 0.36 3.40; H15 3.56 0.43 4.40; H16 3.46 1.21 2.80; H17 3.47 -0.57 2.94; O18 -1.20 -2.10 1.28; Ru(s) -1.31 -0.54 -0.01; Ru(s) 1.52 -0.59 0.05; Ru(s) 0.08 1.79 0.06; Ru(s) 0.16 -2.97 0.07; Ru(s) -2.67 -2.95 0.08"}}, "run_times": ["a search for a fragment's poses with the learned potential PET-MAD (82 atoms): 254 s on 16 vCPUs (AMD EPYC).", "a search for a step's saddles with the learned potential PET-MAD, 2 runs (82 atoms): 643 to 668 s each on 16 vCPUs (AMD EPYC).", "rev-vdW-DF2 search for a saddle and its ends in our DFT code, with the learned potential PET-MAD choosing the steps (82 atoms): 609 s on 16 vCPUs (AMD EPYC).", "rev-vdW-DF2 relaxation of a slab in our DFT code (64 atoms): 29 s on 16 vCPUs (AMD EPYC).", "rev-vdW-DF2 single point on a slab in our DFT code, with a search for lower electronic states, 3 runs (64 to 82 atoms): 18 to 319 s each on 16 vCPUs (AMD EPYC).", "r²SCAN+rVV10 single point on a slab in our DFT code, with a search for lower electronic states, 2 runs (64 to 82 atoms): 115 to 132 s each on 16 vCPUs (AMD EPYC).", "optB88-vdW single point on a slab in our DFT code, with a search for lower electronic states, 2 runs (64 to 82 atoms): 35 to 47 s each on 16 vCPUs (AMD EPYC).", "RPBE single point on a slab in our DFT code, with a search for lower electronic states, 2 runs (64 to 82 atoms): 31 to 39 s each on 16 vCPUs (AMD EPYC).", "searches for saddles and their ends with a learned potential, and not DFT (82 atoms): 22 s on one shared H100.", "rev-vdW-DF2 force constants of an adsorbate by finite differences in our DFT code, 3 runs (82 atoms): 443 to 583 s each on 16 vCPUs (AMD EPYC)."]}